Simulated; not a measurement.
{"property": "XPS core-level shifts at a defect", "host": "bixbyite In₂O₃", "formula": "In2O3", "space_group": "Ia-3", "defect": "Be on a site of In", "symbol": "Be_In(-1)", "charge": -1, "series": ["Core-level shifts of the host's atoms around a guest on a site of In in bixbyite In₂O₃"], "method": "Every value is calculated by DFT, and not measured, in the plane-wave PAW program VASP 6.6.1. The cell has 160 sites, on a lattice from r²SCAN in our DFT code, with one mean-value k-point, a cutoff of 410 eV and the PAW files Be_GW, In_d and O. The start is the lowest state of this charge in an earlier search of many sites, shapes and spins, in r²SCAN and HSE06. Its relaxation is in the meta-GGA r²SCAN, as a closed shell. That state's bonds, charges and core levels are used to choose at most three atoms, within 5.5 Å of the defect. On that structure, r²SCAN, the screened hybrid HSE06 and the GGA PBEsol give each one's binding energy as the difference of two total energies (ΔSCF), without and with a whole core hole. Its electron leaves the cell, the valence electrons relax, and the atoms and the other core electrons are held. The hole has no spin, and there is no spin–orbit coupling. Such an energy holds a constant of the PAW file, so only its shift is given, from a reference in the same supercell. Our own code aligns each cell with the perfect one by its far atoms' core levels, and takes out the potential of a charged defect's images, as Kumagai and Oba's point charges (Phys. Rev. B 89, 195205) in the crystal's calculated static permittivity. Bader charges are from critic2, with the smooth valence density summed in the whole density's basins, so they can differ from all-electron ones. The warm-ups start from neutral atoms' density, which in a charged cell draws a harmless warning from VASP's mixer (BRMIX).", "definitions": "A positive shift is to a higher binding energy. It's that between two peaks of one sample, with one Fermi level, in the limit of few defects. A defect that moves the Fermi level also moves all the peaks together, which isn't counted. A charged defect's own potential is counted, with no screening by free carriers or by a nearby defect of the other sign. The initial-state part is from the Kohn–Sham core level in the ground state, and the screening part is the rest, which is negative where the electrons screen the hole better than at the reference. The final state is the one that an SCF with a closed shell reached, and there are no satellites, widths or intensities. Few atoms lie beside a dilute defect, so a shift doesn't show that its peak could be seen. A small v is a vacancy.", "lab_check": "This method missed its lab check, whose mark was a mean miss of 25%. On 36 shifts of a host's atom with one or two known bonds changed, r²SCAN's mean miss was 0.63 eV, or 56% of the measured shifts' mean size (59% in HSE06 and 52% in PBEsol). Of the 34 that were measured at 0.3 eV or more, it gave 33 the right sign and 1 almost no shift, but it gave the smaller shift of Si–H in silicon the wrong sign. All are lines of O, C, Si, Ge or As, so no metal's line was checked, and none was measured at a lone defect in a bulk crystal. They are of the same bond at a surface, at an interface or in a film, where its strain, screening and charge differ. Our shift was too large in 13 of the 14 where our defect was charged (mostly O–H), and too small in 15 of the 22 where it was neutral. On 6 shifts between two forms of a guest, mostly in heavily doped or implanted samples, r²SCAN's mean miss was 2.55 eV (89%), with every sign right. Most of that miss is from two shifts in SiO₂ between forms of opposite charge, which it made about 2.5 times too large.", "known_error": "In our tests in r²SCAN, a cell about twice as large moved 35 shifts at 16 charged defects by a mean 0.02 eV (1.5% of their mean size) and at most 0.08, and 12 shifts at 6 neutral ones by a mean 0.04 eV (6%) and at most 0.15, at a deep defect in silicon. A cutoff of 600 eV with harder PAW files for the light elements moved 20 shifts by a mean 0.01 eV (0.7%). Like atoms' core levels in the perfect cells differ by up to 0.04 eV, and mostly by under 0.01, so a shift of under 0.1 eV means little. Searching 61 defects again, with three times the random moves, found a lower state at 7 of their 183 stable charges (4%).", "notes": ["Be's own line isn't given, as this defect is the reference for Be's other forms in this crystal."], "lines": [{"line": "O 1s", "atom": "O3", "which": "the O whose bonds the defect changes most, or one of several such, which is on or near a site of its own, 1.6 Å from the nearest part of the defect", "neighbours_in_r²SCAN": "1 Be at 1.62 Å and 3 In at 2.22 to 2.31 Å", "Bader_charge_in_r²SCAN_e": -1.44, "against": "the line of O in the perfect crystal", "shift_eV": {"r²SCAN": -0.26, "HSE06": -0.28, "PBEsol": -0.27}, "agreement_between_methods": "The three methods agree on the sign. They span 0.02 eV, or 7% of their mean size.", "parts_in_r²SCAN_eV": {"initial_state": -0.46, "screening": 0.2}, "alignment_and_images_included_in_r²SCAN_eV": -0.39, "reference_sites_in_r²SCAN": [{"neighbours": "4 In at 2.13 to 2.23 Å", "Bader_charge_e": -1.29}]}, {"line": "O 1s", "atom": "O7", "which": "of the O at and around the defect, the one with the largest initial-state shift, which is on or near a site of its own, 3.1 Å from the nearest part of the defect", "neighbours_in_r²SCAN": "3 In at 2.06 to 2.14 Å", "Bader_charge_in_r²SCAN_e": -1.26, "against": "the line of O in the perfect crystal", "shift_eV": {"r²SCAN": -1.15, "HSE06": -1.19, "PBEsol": -1.09}, "agreement_between_methods": "The three methods agree on the sign. They span 0.10 eV, or 9% of their mean size.", "parts_in_r²SCAN_eV": {"initial_state": -1.19, "screening": 0.04}, "alignment_and_images_included_in_r²SCAN_eV": -0.38, "reference_sites_in_r²SCAN": [{"neighbours": "4 In at 2.13 to 2.23 Å", "Bader_charge_e": -1.29}]}, {"line": "In 3d", "atom": "In17", "which": "of the In at and around the defect, the one with the largest initial-state shift, which is on or near a site of its own, 4.1 Å from the nearest part of the defect", "neighbours_in_r²SCAN": "6 O at 2.09 to 2.23 Å", "Bader_charge_in_r²SCAN_e": 1.94, "against": "the line of In on the same kind of site in the perfect crystal", "shift_eV": {"r²SCAN": -0.71, "HSE06": -0.73, "PBEsol": -0.66}, "shift_from_the_mean_line_of_all_its_sites_eV": {"r²SCAN": -0.75, "HSE06": -0.78, "PBEsol": -0.7}, "agreement_between_methods": "The three methods agree on the sign. They span 0.07 eV, or 10% of their mean size.", "parts_in_r²SCAN_eV": {"initial_state": -0.72, "screening": 0.01}, "alignment_and_images_included_in_r²SCAN_eV": -0.37, "reference_sites_in_r²SCAN": [{"is_this_atom's": true, "share": 0.25, "neighbours": "6 O at 2.18 Å", "Bader_charge_e": 1.94, "shift_from_the_mean_eV": -0.04}, {"share": 0.75, "neighbours": "6 O at 2.13 to 2.23 Å", "Bader_charge_e": 1.93, "shift_from_the_mean_eV": 0.01}]}], "structure_in_r²SCAN": {"shape": "One Be lies 0.81 Å from a 6-fold site of In, with 3 O at 1.60 to 1.66 Å. The site of In that holds Be is of kind 2 of 2, which has 6 O at 2.13 to 2.23 Å in the perfect crystal.", "largest_force_eV_per_Å": 0.03, "nearest_and_most_shifted_atoms": {"columns": "atom, x, y and z (Å from the defect's middle), Bader charge (e), and initial-state shift (eV; In 3d and O 1s) from its own site in the perfect crystal, or for one of the defect's own atoms from its reference", "rows": ["Be1 0.000 0.000 0.000 +1.73 –", "O2 -0.710 0.845 -1.165 -1.43 -0.45", "O3 1.276 0.803 0.599 -1.44 -0.46", "O4 -0.931 -1.088 0.844 -1.43 -0.44", "O5 -0.916 -1.936 -1.949 -1.27 -1.11", "O6 1.785 -2.004 1.219 -1.27 -1.13", "O7 2.080 -1.497 -1.795 -1.26 -1.19", "In8 -2.175 2.266 -0.348 +1.93 -0.22", "In9 0.715 2.253 2.190 +1.92 -0.25", "In10 -2.109 -0.254 2.480 +1.91 -0.15", "In11 -2.110 -0.304 -2.511 +1.93 -0.47", "In12 2.863 -0.324 1.812 +1.93 -0.44", "O13 -3.152 0.847 0.992 -1.29 -0.22", "In14 -2.048 -2.735 -0.386 +1.92 -0.23", "In15 0.118 -2.751 2.136 +1.92 -0.31", "O16 -0.829 3.242 1.081 -1.29 -0.23", "In17 2.911 -2.792 -0.373 +1.94 -0.72", "In18 0.746 -2.772 -2.869 +1.93 -0.67", "In19 2.940 -0.310 -3.244 +1.92 -0.48", "O20 4.404 -1.475 0.608 -1.29 -0.47"]}, "primitive_cell_Å": ["5.0785 5.0785 5.0785", "5.0785 -5.0785 -5.0785", "-5.0785 5.0785 -5.0785"], "supercell_matrix": [[-1, 1, 0], [-1, -1, -2], [-1, -2, -1]], "nearest_image_Å": 14.4}, "run_times": ["r²SCAN relaxation in VASP, with core levels and a triplet's single point (160 atoms): 2,249 s on 16 vCPUs (AMD EPYC).", "r²SCAN relaxation of the perfect cell in VASP, with core levels and Bader charges (160 atoms): 545 s on 16 vCPUs (AMD EPYC).", "r²SCAN single point in VASP, and its Bader charges in critic2, 2 runs (160 atoms): 377 to 965 s each on 16 vCPUs (AMD EPYC).", "r²SCAN single points without a core hole and with each, in VASP, from a semilocal warm-up, 3 runs (160 atoms): 1,473 to 3,112 s each on 16 vCPUs (AMD EPYC).", "HSE06 single point without a core hole, in VASP, from a semilocal warm-up, 2 runs (160 atoms): 1,614 to 3,092 s each on 16 vCPUs (AMD EPYC, Intel Xeon).", "HSE06 single point with a core hole, in VASP, from a semilocal warm-up, 6 runs (160 atoms): 1,408 to 2,764 s each on 16 vCPUs (AMD EPYC, Intel Xeon).", "PBEsol single points without a core hole and with each, in VASP, from a semilocal warm-up, 3 runs (160 atoms): 446 to 1,335 s each on 16 vCPUs (AMD EPYC, Intel Xeon).", "PBEsol single point without a core hole, in VASP, from a semilocal warm-up (160 atoms): 215 s on 16 vCPUs (AMD EPYC)."]}